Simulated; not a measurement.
{"formula": "ZrTa3B4", "space_group": "Pmm2", "property": "relaxed structure and formation energy", "method": {"name": "r²SCAN", "program": "dft", "known_error": "On alloys and other crystals with few anions or none in our tests, it missed measured formation enthalpies by 0.05 eV per atom and volumes by 1.5% on average. Its competing phases and elements may have used any of our builds. Put on one zero, their energies agreed within 0.13 meV per atom in nine of ten, but about one magnetic run in fifty ended in another state."}, "notes": ["A learned potential took the relaxation's first steps, and DFT finished it. No distortion of lower symmetry was looked for, except any that an order of spins or orbitals brings, so the crystal may be unstable against one.", "The values with spin–orbit coupling rest on a further run, with no atom moved. All the others leave it out.", "The hull is built from a list of measured and predicted phases of these elements, in the same method. Most of those were relaxed by a learned potential and then loosely by DFT, which in a few left the potential's cell as it was.", "In our tests the cohesive energies of 22 transition metals missed by 0.4 eV per atom on average, and a compound carries its elements' errors in proportion.", "The states at the Fermi level are averaged over about 0.1 eV.", "A label such as Ta1 counts that element's sites, in the structure's order.", "The formation energy is relative to ω-Zr (lower in r²SCAN than its usual form), bcc Ta and α-rhombohedral B.", "Our list of phases has no other structure of this formula, so none was compared."], "structure": {"cell": {"a": 3.17, "b": 3.323, "c": 8.927}, "sites": [["Zr", "1a", 0, 0, 0], ["Ta", "1b", 0, 0.5, 0.4991], ["Ta", "1c", 0.5, 0, 0.7034], ["Ta", "1d", 0.5, 0.5, 0.2174], ["B", "1a", 0, 0, 0.2996], ["B", "1b", 0, 0.5, 0.787], ["B", "1c", 0.5, 0, 0.4157], ["B", "1d", 0.5, 0.5, 0.8957]], "relaxed_in": "r²SCAN", "before_relaxation": {"source": "a calculated one, made by putting other elements into a structure from the Materials Project or the Crystallography Open Database and relaxing it with the learned potential PET-OMat", "space_group": "Pmm2", "cell": {"a": 3.172, "b": 3.347, "c": 8.934}, "sites": [["Zr", "1a", 0, 0, 0], ["Ta", "1b", 0, 0.5, 0.499], ["Ta", "1c", 0.5, 0, 0.703], ["Ta", "1d", 0.5, 0.5, 0.2175], ["B", "1a", 0, 0, 0.299], ["B", "1b", 0, 0.5, 0.7878], ["B", "1c", 0.5, 0, 0.4159], ["B", "1d", 0.5, 0.5, 0.897]]}}, "values": {"formation_energy_eV_per_atom": -0.838, "energy_above_hull_meV_per_atom": 25, "cohesive_energy_eV_per_atom": 7.63, "band_gap_eV": 0.0, "states_at_fermi_level_per_eV_per_atom": 0.22, "unenhanced_sommerfeld_coefficient_mJ_per_K2_per_mol_of_atoms": 0.51, "density_g_per_cm3": 11.96, "volume_Å3_per_atom": 11.76, "magnetic_order": "none", "formation_energy_with_spin_orbit_eV_per_atom": -0.84, "band_gap_with_spin_orbit_eV": 0.0, "states_at_fermi_level_with_spin_orbit_per_eV_per_atom": 0.21, "dimensions_of_bonding": 3, "is_polar": true, "nearest_neighbours_Å": {"B–B": 1.86, "Ta–B": 2.39, "Zr–B": 2.48}, "neighbours": {"Zr": "7 B (4 at 2.48, 2 at 2.53 and 1 at 2.67 Å), 6 Ta (4 at 3.01 and 2 at 3.09 Å) and 4 Zr (2 at 3.17 and 2 at 3.32 Å)", "Ta1": "7 B (4 at 2.41, 2 at 2.44 and 1 at 2.57 Å) and 10 Ta at 2.93 to 3.32 Å", "Ta2": "7 B (2 at 2.39, 4 at 2.41 and 1 at 2.57 Å), 8 Ta (4 at 2.93, 2 at 3.17 and 2 at 3.32 Å) and 2 Zr at 3.09 Å", "Ta3": "7 B (4 at 2.41, 2 at 2.43 and 1 at 2.87 Å), 6 Ta (2 at 2.97, 2 at 3.17 and 2 at 3.32 Å) and 4 Zr at 3.01 Å", "B1": "2 B at 1.89 Å (114° apart), 6 Ta (4 at 2.41 and 2 at 2.44 Å) and 1 Zr at 2.67 Å", "B2": "2 B at 1.86 Å (117° apart), 5 Ta (4 at 2.41 and 1 at 2.57 Å) and 2 Zr at 2.53 Å", "B3": "2 B at 1.89 Å (114° apart) and 7 Ta (4 at 2.41, 2 at 2.43 and 1 at 2.57 Å)", "B4": "2 B at 1.86 Å (117° apart), 3 Ta (2 at 2.39 and 1 at 2.87 Å) and 4 Zr at 2.48 Å"}, "lowest_mixture_of_other_formulas": [{"formula": "TaB", "space_group": "Cmcm", "share_of_atoms": 0.75, "formation_energy_eV_per_atom": -0.884, "structure_is_from": "the Materials Project"}, {"formula": "ZrB2", "space_group": "P6/mmm", "share_of_atoms": 0.188, "formation_energy_eV_per_atom": -1.063, "structure_is_from": "the Materials Project"}, {"formula": "Zr", "share_of_atoms": 0.062}], "energy_above_that_mixture_meV_per_atom": 25}, "notes_on_the_results": {"notes": ["The relaxed crystal is itself among the listed phases, one built by analogy with a form of TiTa₃B₄.", "No lower state came from starting with parallel spins."]}, "run_times": {"relaxation_and_ground_state": ["The learned potential PET-MAD, first guess at the structure, which DFT may not use (8 atoms): 9 s on 4 vCPUs (Intel Xeon).", "r²SCAN single point, 5 runs (8 atoms): from 7 s (336 k-points, light settings) to 22 s (880 k-points) on 4 vCPUs, summing to 64 s.", "r²SCAN relaxation, 2 runs (8 atoms): 10 s (384 k-points, 6 steps) and 23 s (880 k-points, 4 steps) on 4 vCPUs.", "r²SCAN single point with band energies (8 atoms, 432 k-points, bands at 390 k-points): 19 s on 4 vCPUs (AMD EPYC).", "r²SCAN single point with density of states (8 atoms, 200 k-points, 1,600-point k-mesh for the density of states): 13 s on 4 vCPUs (AMD EPYC).", "r²SCAN+SOC single point with density of states (8 atoms, 200 k-points, 1,600-point k-mesh for the density of states): 42 s on 4 vCPUs (AMD EPYC).", "Together these used 12 vCPU-minutes."]}}